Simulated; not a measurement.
{"formula": "Zn2AlO2N", "space_group": "Cmc2_1", "property": "orbital make-up of the electronic states", "method": {"name": "r²SCAN, with Löwdin's projections of the states", "program": "our DFT code", "known_error": "In our tests on 61 crystals, our DFT code and VASP agreed within 0.05 eV on a centre and 1 point on a share nine times in ten, but another choice of orbitals often changes a share by 10 to 60% of itself, and typically moves a centre by 0.1 eV, or by 0.3 for an early metal's d and 0.7 for a metal's p."}, "notes": ["Our DFT code projects the states on free atoms' orbitals, made orthogonal by Löwdin's method, and our own script averages over energy, so counts and shares are approximate.", "A shell's centre is the mean energy of the middle 80% of its filled states, over all its element's atoms, and its marks are the means around their 10% and 90% points. Its count includes its share of the bonds, so a formally empty shell has one too.", "What a shell has below the lowest energy that is counted, as in the 2s bands of N, O and F, is left out, so its count can be short.", "In our tests against measurement (in arXiv:1505.05245 and arXiv:2007.11150), r²SCAN put the d states of Zn and Cd 1.6 to 3.2 eV too high.", "Energies are from the valence-band top, and states are counted down to −12 eV, or −17 for Zn 3d. A shell may have gaps between its marks, so its centre is a mean and needn't be a level. Weight in a distant band can pull a mark far out, and the centre too.", "The shares of the highest filled and the lowest empty state are means over any states that are degenerate with them. Those within 0.3 eV can differ, since a flatter band nearby can outweigh that state.", "The remaining notes are on the crystal's structure and ground state.", "The gap of an oxide of Zn, Cd, In or tetravalent Sn in r²SCAN is often half the real one."], "caution": "Some of these results are doubtful; see the notes after them.", "values": {"filled_shells": {"Zn 3d": {"electrons_per_atom": 9.9, "centre_eV": -4.75, "lower_mark_eV": -5.8, "upper_mark_eV": -2.6}, "Al 3p": {"electrons_per_atom": 0.8, "centre_eV": -3.67, "lower_mark_eV": -6.0, "upper_mark_eV": -0.9}, "O 2p": {"electrons_per_atom": 5.3, "centre_eV": -3.48, "lower_mark_eV": -5.9, "upper_mark_eV": -1.0}, "N 2p": {"electrons_per_atom": 4.8, "centre_eV": -1.76, "lower_mark_eV": -5.3, "upper_mark_eV": -0.3}}, "shares_within_0.3_eV_of_the_valence_band_top_percent": {"N 2p": 55, "O 2p": 25, "Zn 3d": 13, "Al 3p": 1, "the rest": 5}, "shares_within_0.3_eV_of_the_conduction_band_bottom_percent": {"N 2p": 6, "O 2p": 4, "Zn 3d": 1, "Al 3p": 1, "the rest": 89}, "shares_of_the_highest_filled_state_percent": {"N 2p": 56, "O 2p": 27, "Zn 3d": 12, "Al 3p": 1, "the rest": 5}, "shares_of_the_lowest_empty_state_percent": {"N 2p": 4, "O 2p": 1, "Zn 3d": 1, "the rest": 94}}, "structure": {"cell": {"a": 9.463, "b": 5.531, "c": 5.169}, "sites": [["Zn", "8b", 0.1594, 0.1751, 0], ["Al", "4a", 0, 0.3406, 0.4963], ["O", "8b", 0.1551, 0.1761, 0.6045], ["N", "4a", 0, 0.3548, 0.1405]], "relaxed_in": "r²SCAN", "starting_structure": "a calculated one from the Alexandria database"}, "ground_state": {"method": "r²SCAN", "program": "our DFT code", "energy_above_hull_meV_per_atom": 9, "magnetic_order": "none"}, "notes_on_the_results": {"notes": ["The rest of the states lies in shells that aren't named, such as most elements' outer s, or in no orbital, as between the atoms. At the conduction-band bottom it is so large that the named shells are a poor description. Most metals' empty p shells aren't projected on, so their neighbours' counts and shares take in part of that weight."]}, "run_times": {"this_property": ["Our DFT code, r²SCAN single point with density of states (12 atoms, 180 k-points, 1,584-point k-mesh for the density of states): 22 s on 16 vCPUs (AMD EPYC)."]}}